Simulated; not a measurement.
{"formula": "Tb3Cu3Sb4", "space_group": "I-43d", "property": "point defect", "of": {"defect": "interstitial Sb"}, "method": {"name": "r²SCAN supercell at one k-point, searched from several starting structures in PBEsol, corrected for its size, and set against HSE06's band edges", "program": "VASP 6.6.1, with our DFT code for the band edges and the permittivity, and pydefect 0.10.1 for the correction"}, "notes": ["Charges from +3 to −3 were calculated, in a supercell of 60 atoms whose images lie 9.6 Å apart. There, at one mean-value k-point, away from Γ, VASP relaxed 22 defect structures with PBEsol, and then, with r²SCAN, the best at each charge that the defect held. A relaxation stops, often at its first step in the second functional, once it is predicted to gain under 4 meV more in the first or 8 meV in the second, and that gain is counted. One that runs out of steps may have up to 50 meV left. The size correction (after Kumagai and Oba) uses a static permittivity of 27, from our DFT code's perturbation theory with r²SCAN. That functional gives this crystal a direct gap of only 0.46 eV, so the permittivity is a rough one, from a coarse k-mesh that avoids the points of high symmetry.", "Only its likeliest places were calculated, so a lower one may have been missed. Only the nearest neighbours are listed, so longer bonds may be left out.", "The remaining notes are on the crystal's structure and ground state.", "Tb is calculated as trivalent, with its 4f electrons held in the core, so their moment and levels are left out. Its PAW file is pslibrary's, regenerated with an added f projector that was set by agreement with VASP.", "With spin–orbit coupling a gap in r²SCAN is usually too narrow, so it needn't be nearer the real one than the gap without.", "The ground state's values with spin–orbit coupling are our DFT code's without it, plus the changes that VASP finds in r²SCAN, since our DFT code can't add it with our PAW files that hold 4f electrons in the core."], "caution": "Some of these results are doubtful; see the notes after them.", "values": {"host_band_gap_eV": 0.58, "stable_charges": [1, 0], "further_charges_may_be_stable": true, "transition_levels": [{"charges": "+1/0", "above_valence_band_eV": 0.57, "below_conduction_band_eV": 0.01, "kind": "shallow donor"}], "formation_energy_with_fermi_level_at_valence_band_top_eV": {"+3": 3.24, "+1": 3.06, "0": 3.63}, "formation_energy_with_fermi_level_in_mid_gap_eV": 3.35, "growth_for_these_energies": {"favours_the_defect": "most", "chemical_potentials_from_elements_at_0_K_eV": {"Sb": -0.05}, "in_equilibrium_with": ["solid TbCuSb₂ from the Materials Project"]}, "opposite_growth": {"chemical_potentials_from_elements_at_0_K_eV": {"Sb": -0.12}, "in_equilibrium_with": ["elemental Cu", "solid TbSb from the Materials Project"], "adds_to_formation_energy_eV": 0.07}}, "structure": {"cell": {"a": 9.564}, "sites": [["Tb", "12a", 0.375, 0, 0.25], ["Cu", "12b", 0.875, 0, 0.25], ["Sb", "16c", 0.0787, 0.0787, 0.0787]], "relaxed_in": "r²SCAN", "starting_structure": "a calculated one from the Materials Project"}, "ground_state": {"method": "r²SCAN", "program": "our DFT code", "energy_above_hull_meV_per_atom": 0, "magnetic_order_without_4f_moments": "none"}, "notes_on_the_results": {"notes": ["Aligned by the mean electrostatic potential, HSE06's valence-band top lies 0.16 eV below r²SCAN's, and its conduction-band bottom 0.01 eV above r²SCAN's, whose gap is 0.41 eV with the supercell's settings. These values leave out spin–orbit coupling, which narrows the ground state's gap by 0.10 eV. The 4f electrons of Tb are held in the core, so any band edge, level or trapping that they would bring is left out. Unless it is said below, a deep level stays put while those edges move, so its depth changes by that edge's shift.", "The level (+1/0) is shallow: no deeper state of its electron was found by a search that began in PBEsol, and a hydrogen-like model with a calculated band mass of 0.27 free-electron masses binds it by under 0.01 eV.", "At a charge of +1, it has 5 Sb at 2.91 to 3.49 Å, 3 Tb at 2.95 to 2.99 Å and 6 Cu at 3.21 to 3.32 Å, and one Sb atom has moved 1.5 Å away from it.", "At a charge of +3 it or the atoms near it can rearrange, but the best such structure that was found misses being stable by 0.18 eV where it comes nearest: it has 4 Cu at 2.84 to 3.33 Å, 3 Tb at 2.86 to 3.38 Å and 3 Sb at 2.91 to 3.06 Å, and one Sb atom has moved 1.4 Å away from it.", "From its element at 0 K, whatever else that would form, it costs 0.05 eV less.", "These further numbers aren't settled. A state at a charge of +2 isn't counted, since a carrier is too loosely held for this method to be trusted on its energy. If it is counted, then by r²SCAN's own states, at +3, +2, +1, 0 and −1, (+2/+1) lies 0.01 eV above the valence-band top. A carrier in a wide orbital is counted from its band edge there, and moves with it from r²SCAN to HSE06. The energy of so spread a hole depends on the cell. At its one k-point, the perfect crystal's highest filled level lies 0.14 eV below the valence-band top.", "With the Fermi level at the valence-band top, the formation energy is 4.91 eV at a charge of −1. By these runs that charge is never stable, and in a larger cell the defect may not keep it.", "The remaining notes are on the crystal's structure and ground state.", "The ground state's band edges weren't searched for again with spin–orbit coupling, so its gap with that may be too wide.", "Without spin–orbit coupling, a narrow gap in r²SCAN of a compound of Sb, Te, Hg or Tl can be too wide as well as too narrow."], "on_the_method": {"known_error": "This sort of defect wasn't checked systematically, but donors' levels deeper than 0.1 eV were 0.4 eV from measured ones on average, and anion vacancies' 0.6 eV; formation energies were 0.5 eV off for Schottky and Frenkel pairs, nearly all in halides, and a like calculation of neutral oxygen vacancies was 0.8 eV off."}}, "run_times": {"this_property": ["Our DFT code, r²SCAN single point (20 atoms, 3×3×3 k-mesh): 27 s on 4 vCPUs (Intel Xeon).", "Our DFT code, HSE06 single point with band energies (20 atoms, 32 k-points, bands at 1 k-point): 5.8 min on 16 vCPUs (Intel Xeon).", "Our DFT code, r²SCAN single point with band energies (20 atoms, 4×4×4 k-mesh, bands at 4 k-points): 62 s on 4 vCPUs (Intel Xeon).", "Our DFT code, r²SCAN DFPT permittivity and Born charges with their ground state (20 atoms, 3×3×3 k-mesh): 4.4 min on 16 vCPUs (AMD EPYC).", "Our DFT code, r²SCAN DFPT Γ-point phonons with their ground state (20 atoms, 3×3×3 k-mesh): 13 min on 16 vCPUs (AMD EPYC).", "pydefect, finite-size charge corrections, 24 runs: 2 to 3 s each on 4 vCPUs (AMD EPYC), summing to 50 s.", "Its runs, timed or not, include those on the perfect crystal, and any on an element, but not those behind its hull of competing phases."]}}